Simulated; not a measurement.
{"formula": "Pd2InAl", "space_group": "P4/mmm", "property": "relaxed structure and formation energy", "method": {"name": "r²SCAN", "program": "dft", "known_error": "On alloys and other crystals with few anions or none in our tests, it missed measured formation enthalpies by 0.05 eV per atom and volumes by 1.5% on average. Its competing phases and elements may have used any of our builds. Put on one zero, their energies agreed within 0.13 meV per atom in nine of ten, but about one magnetic run in fifty ended in another state."}, "notes": ["A learned potential took the relaxation's first steps, and DFT finished it. No distortion of lower symmetry was looked for, except any that an order of spins or orbitals brings, so the crystal may be unstable against one.", "The hull is built from a list of measured and predicted phases of these elements, in the same method. Most of those were relaxed by a learned potential and then loosely by DFT, which in a few left the potential's cell as it was.", "In our tests the cohesive energies of 22 transition metals missed by 0.4 eV per atom on average, and a compound carries its elements' errors in proportion.", "The states at the Fermi level are averaged over about 0.1 eV.", "The formation energy is relative to fcc Pd (ferromagnetic in r²SCAN, unlike the real metal; the moments lower that metal by about 10 meV per Pd atom), tetragonal In and fcc Al.", "Our list of phases has no other structure of this formula, so none was compared."], "structure": {"cell": {"a": 3.065, "c": 6.74}, "sites": [["Pd", "2g", 0, 0, 0.2828], ["In", "1c", 0.5, 0.5, 0], ["Al", "1d", 0.5, 0.5, 0.5]], "relaxed_in": "r²SCAN", "before_relaxation": {"source": "a calculated one from the Alexandria database", "space_group": "P4/mmm", "cell": {"a": 3.099, "c": 6.776}, "sites": [["Pd", "2g", 0, 0, 0.2834], ["In", "1c", 0.5, 0.5, 0], ["Al", "1d", 0.5, 0.5, 0.5]]}}, "values": {"formation_energy_eV_per_atom": -0.735, "energy_above_hull_meV_per_atom": 14, "cohesive_energy_eV_per_atom": 4.28, "band_gap_eV": 0.0, "states_at_fermi_level_per_eV_per_atom": 0.31, "unenhanced_sommerfeld_coefficient_mJ_per_K2_per_mol_of_atoms": 0.72, "density_g_per_cm3": 9.3, "volume_Å3_per_atom": 15.83, "magnetic_order": "none", "dimensions_of_bonding": 3, "is_polar": false, "nearest_neighbours_Å": {"Pd–Al": 2.62, "Pd–In": 2.89}, "neighbours": {"Pd": "4 Al at 2.62 Å, 4 In at 2.89 Å and 5 Pd (1 at 2.93 and 4 at 3.07 Å)", "In": "8 Pd at 2.89 Å and 4 In at 3.07 Å", "Al": "8 Pd at 2.62 Å and 4 Al at 3.07 Å"}, "shortest_distances_of_other_pairs_Å": {"In–Al": 3.37}, "lowest_mixture_of_other_formulas": [{"formula": "PdAl", "space_group": "P2_13", "share_of_atoms": 0.5, "formation_energy_eV_per_atom": -0.926, "structure_is_from": "the Materials Project"}, {"formula": "Pd13In9", "space_group": "P-3m1", "share_of_atoms": 0.262, "formation_energy_eV_per_atom": -0.588, "structure_is_by_analogy": true}, {"formula": "Pd2In3", "space_group": "P-3m1", "share_of_atoms": 0.238, "formation_energy_eV_per_atom": -0.556, "structure_is_from": "the Materials Project"}], "energy_above_that_mixture_meV_per_atom": 14}, "notes_on_the_results": {"notes": ["The relaxed crystal is itself among the listed phases, one from Alexandria.", "No lower state came from starting with parallel spins."]}, "run_times": {"relaxation_and_ground_state": ["The learned potential PET-MAD, first guess at the structure, which DFT may not use (4 atoms): 11 s on 4 vCPUs (AMD EPYC).", "r²SCAN single point, 4 runs (4 atoms): from 4 s (144 k-points, spin-polarised) to 7 s (486 k-points, spin-polarised, light settings) on 4 vCPUs (AMD EPYC), summing to 22 s.", "r²SCAN relaxation (4 atoms, 576 k-points, 6 steps): 9 s on 4 vCPUs (AMD EPYC).", "r²SCAN relaxation (4 atoms, 3,150 k-points, 8 steps): 12 s on 16 vCPUs (AMD EPYC).", "r²SCAN single point with band energies (4 atoms, 648 k-points, bands at 306 k-points): 11 s on 4 vCPUs (AMD EPYC).", "Together these used 6.7 vCPU-minutes."]}}